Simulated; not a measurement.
{"formula": "Ga2Te5", "space_group": "C2/m", "property": "orbital make-up of the electronic states", "method": {"name": "r²SCAN+rVV10, with Löwdin's projections of the states", "program": "our DFT code", "known_error": "In our tests on 61 crystals, our DFT code and VASP agreed within 0.05 eV on a centre and 1 point on a share nine times in ten, but another choice of orbitals often changes a share by 10 to 60% of itself, and typically moves a centre by 0.1 eV, or by 0.3 for an early metal's d and 0.7 for a metal's p."}, "notes": ["Our DFT code projects the states on free atoms' orbitals, made orthogonal by Löwdin's method, and our own script averages over energy, so counts and shares are approximate.", "A shell's centre is the mean energy of the middle 80% of its filled states, over all its element's atoms, and its marks are the means around their 10% and 90% points. Its count includes its share of the bonds, so a formally empty shell has one too.", "Energies are from the valence-band top, and states are counted down to −17 eV. A shell may have gaps between its marks, so its centre is a mean and needn't be a level. Weight in a distant band can pull a mark far out, and the centre too.", "The shares of the highest filled and the lowest empty state are means over any states that are degenerate with them. Those within 0.3 eV can differ, since a flatter band nearby can outweigh that state.", "The rest of the states lies in shells that aren't named, such as most elements' outer s, or in no orbital, as between the atoms.", "These states are calculated without spin–orbit coupling, which would split Te 5p.", "The remaining notes are on the crystal's structure and ground state.", "Without spin–orbit coupling, a narrow gap in r²SCAN+rVV10 of a compound of Sb, Te, Hg or Tl can be too wide as well as too narrow."], "caution": "The crystal's structure or ground state is in some doubt; see the notes after the results.", "values": {"filled_shells": {"Ga 4s": {"electrons_per_atom": 1.2, "centre_eV": -6.94, "lower_mark_eV": -12.2, "upper_mark_eV": -3.9}, "Ga 4p": {"electrons_per_atom": 1.8, "centre_eV": null, "lower_mark_eV": null, "upper_mark_eV": -1.7}, "Te 5s": {"electrons_per_atom": 1.8, "centre_eV": -10.95, "lower_mark_eV": -12.7, "upper_mark_eV": -5.9}, "Te 5p": {"electrons_per_atom": 4.1, "centre_eV": -2.64, "lower_mark_eV": -5.7, "upper_mark_eV": -0.8}}, "shares_within_0.3_eV_of_the_valence_band_top_percent": {"Te 5p": 88, "Te 5s": 7, "Ga 4p": 2, "Ga 4s": 1, "the rest": 2}, "shares_within_0.3_eV_of_the_conduction_band_bottom_percent": {"Te 5p": 45, "Ga 4s": 33, "Ga 4p": 16, "Te 5s": 1, "the rest": 5}, "shares_of_the_highest_filled_state_percent": {"Te 5p": 89, "Te 5s": 9, "the rest": 2}, "shares_of_the_lowest_empty_state_percent": {"Te 5p": 51, "Ga 4s": 32, "Ga 4p": 12, "the rest": 5}}, "structure": {"cell": {"a": 13.363, "b": 4.172, "c": 9.955, "beta": 126.14}, "sites": [["Ga", "4i", 0.3773, 0, 0.5954], ["Te", "2a", 0, 0, 0], ["Te", "4i", 0.1819, 0, 0.6084], ["Te", "4i", 0.4085, 0, 0.1226]], "relaxed_in": "r²SCAN+rVV10", "starting_structure": "a calculated one from the Alexandria database"}, "ground_state": {"method": "r²SCAN+rVV10", "program": "our DFT code", "energy_above_hull_meV_per_atom": 7, "magnetic_order": "none"}, "notes_on_the_results": {"notes": ["Part of Ga 4p lies far down, among the s bands, which pull its lower mark down to −11.8 eV, and can pull its centre too, which comes out at −5.08 eV, so neither is given as a value.", "The remaining notes are on the crystal's structure and ground state.", "The crystal lies 7 meV per atom above another structure of this formula, one from the Materials Project in space group I4/m."]}, "run_times": {"this_property": ["Our DFT code, r²SCAN+rVV10 single point with density of states (7 atoms, 8×8×8 k-mesh, 15×15×15 k-mesh for the density of states): 67 s on 16 vCPUs (AMD EPYC)."]}}